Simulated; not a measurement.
{"material": "amorphous Al₅₅Hf₄₅ oxynitride with 42% N", "nominal_atomic_percent": {"Al": 22.67, "Hf": 18.55, "N": 24.68, "O": 34.09}, "how_its_cells_were_made": "The learned potential PET-MAD-S 1.6 cooled 6 melts of about 99 atoms (starting temperature 3800 to 4400 K) at 84 to 98 K/ps, with its pressure corrected to DFT's, to 45% of their starting temperature, and then to 300 K in a few ps. VASP, in r²SCAN+rVV10 without spin, then relaxed each glass's atoms and volume at 0 K. Springs kept the hot anions from pairing. So fast a quench leaves more disorder than a real glass has, and the composition may really crystallise or unmix.", "cell": "Number 1 of 6. One cell's values scatter about the glass's.", "atoms_in_the_cell": {"Al": 23, "Hf": 19, "N": 25, "O": 35}, "structure": {"method": "A learned potential's quench, last relaxed in r²SCAN+rVV10 by our DFT code.", "cubic_cell_side_angstrom": 10.539, "positions_angstrom": {"Al": [[0.19, 8.51, 4.69], [10.23, 7.09, 7.95], [3.36, 6.44, 0.76], [9.89, 6.72, 2.1], [2.53, 8.68, 9.27], [8.99, 1.21, 7.38], [6.39, 7.0, 5.47], [9.47, 8.81, 0.24], [8.96, 0.69, 1.22], [0.23, 3.35, 5.51], [6.65, 4.04, 4.89], [9.07, 4.17, 9.51], [9.09, 6.07, 5.03], [6.82, 2.81, 0.34], [7.47, 4.89, 7.48], [0.68, 10.15, 7.7], [8.56, 8.94, 6.12], [1.3, 5.63, 3.68], [3.16, 1.05, 7.79], [6.74, 10.13, 0.13], [5.17, 0.83, 4.9], [4.38, 10.21, 2.47], [6.73, 1.56, 3.02]], "Hf": [[7.4, 8.88, 3.07], [2.82, 6.89, 6.83], [1.34, 4.23, 0.77], [7.61, 7.11, 9.45], [4.14, 6.91, 3.73], [9.77, 0.68, 4.53], [6.01, 2.19, 7.83], [2.7, 9.88, 5.0], [4.67, 4.91, 9.34], [5.46, 9.24, 7.66], [1.78, 4.29, 8.31], [1.77, 9.05, 1.84], [4.1, 1.55, 0.17], [3.67, 3.89, 5.72], [4.3, 3.91, 2.36], [1.89, 1.76, 2.8], [7.04, 5.75, 2.03], [0.95, 1.44, 10.13], [9.33, 3.41, 2.38]], "N": [[6.16, 7.19, 3.51], [2.82, 8.11, 0.42], [2.67, 5.25, 10.05], [8.19, 6.87, 0.84], [2.91, 2.95, 1.22], [3.84, 8.12, 8.1], [0.28, 2.27, 1.38], [9.77, 10.24, 6.5], [8.55, 1.43, 2.87], [3.64, 4.97, 7.5], [8.07, 9.55, 1.24], [8.95, 9.25, 4.28], [2.63, 0.36, 1.34], [7.52, 5.52, 5.73], [5.63, 2.44, 1.76], [5.11, 5.58, 1.06], [0.17, 5.05, 2.21], [6.03, 10.41, 3.45], [0.98, 10.29, 3.82], [6.96, 8.31, 6.61], [0.31, 3.62, 9.61], [8.2, 3.96, 0.68], [5.42, 3.04, 9.64], [3.42, 8.75, 3.21], [8.92, 5.76, 8.46]], "O": [[0.66, 7.32, 3.46], [7.27, 0.74, 7.4], [5.04, 4.65, 4.23], [2.85, 3.34, 3.82], [10.48, 4.97, 4.91], [10.37, 10.38, 0.42], [1.01, 8.4, 8.22], [4.59, 10.1, 5.97], [4.22, 2.03, 6.54], [7.59, 1.2, 10.53], [9.43, 2.33, 6.05], [2.62, 5.74, 4.94], [9.73, 7.46, 6.09], [10.3, 1.02, 8.58], [6.29, 5.81, 8.59], [1.71, 3.35, 6.44], [4.74, 0.59, 8.61], [2.82, 5.77, 2.4], [3.66, 0.87, 3.85], [5.15, 10.41, 0.82], [4.61, 7.1, 5.67], [1.75, 8.27, 5.64], [6.02, 3.81, 6.64], [6.26, 2.22, 4.65], [9.22, 8.31, 9.09], [7.95, 3.27, 8.31], [1.06, 5.98, 7.55], [2.12, 10.44, 9.06], [0.32, 2.46, 4.0], [2.67, 2.3, 9.03], [6.51, 8.93, 9.42], [1.98, 0.38, 6.64], [7.62, 4.15, 3.36], [8.69, 6.65, 3.4], [0.13, 7.93, 1.11]]}}, "density": {"method": "The volume that VASP's r²SCAN+rVV10 gave after the learned potential's quench.", "known_error": "It was 4% from the measured density (root mean square) in 45 oxide glasses and dense films.", "g_per_cm3": 6.98}, "thermal_conductivity": {"method": "Calculated by the harmonic theory of Allen and Feldman, in r²SCAN+rVV10 without spin, by our plane-wave PAW DFT code. That relaxed the cell's atoms again at its volume, to 0.003 eV/Å, and found its force constants by perturbation theory, at 500 eV and Γ. They were interpolated to 4×4×4 wavevectors, with the long-ranged forces of the Born charges. A mode's diffusivity sums its couplings to the others by the heat flux, and we gave that sum's delta function a Gaussian's standard deviation of 1.4 meV, which is four spacings of the lower half of the modes. The modes have Bose–Einstein statistics, and the structure is frozen at every temperature. Anharmonicity, the long free paths of sound waves, any electrons' heat and a film's interfaces are left out.", "known_error": "It usually reads low, and it failed its check on films. For about 55 bulk oxide glasses at room temperature, it gave a median 0.8 of the measured value, and 0.65 to 1.1 for eight in ten. About a quarter of those were measured as diffusivities, which we multiplied by our own heat capacities. For 19 oxide and nitride films the median was 0.8 too, but that range was 0.5 to 1.6, and it predicted the changes between one laboratory's films no better than assuming none. In–Zn and In–Ga–Zn oxides read 0.45 to 0.75, and no oxide of Hf or Zr could be checked. Other temperatures are nearly unchecked, and the cold values can be much lower still, as Si₃N₄'s was at 100 K.", "cautions": ["Some of these results are doubtful; see the notes after them."], "at_300_k_w_per_m_k": 0.891, "along_x_y_and_z_at_300_k_w_per_m_k": [0.862, 0.926, 0.884], "by_temperature_w_per_m_k": {"100 K": 0.371, "150 K": 0.546, "200 K": 0.692, "250 K": 0.806, "300 K": 0.891, "400 K": 1.0, "500 K": 1.07, "600 K": 1.11}, "notes_on_the_results": {"cautions": ["In this cell, some interpolated modes away from Γ are imaginary, and are left out."]}}, "dielectric_response": {"method": "Perturbation theory in r²SCAN+rVV10 by our DFT code, on a shifted 2×2×2 mesh, with the ions' part from the harmonic modes at Γ. One soft mode can dominate that part in a cell.", "known_error": "These weren't themselves checked against measurements. In 356 oxide cells both constants were a median 2% above those of a method in VASP, whose static constant erred by about 25% against measured oxides. That one was 1.6 to 1.8 times too high for five of nine films with much La or Zr, and only 0.4 to 0.6 of the four highest measured constants, those of Nb₂O₅, SrTa₂O₆, LaLuO₃ and a bismuth borate.", "electronic_dielectric_constant": 4.7, "static_dielectric_constant": 21.2, "mean_born_charges_e": {"Al": 2.92, "Hf": 4.59, "N": -2.88, "O": -2.36}}, "run_times": ["r²SCAN+rVV10 relaxation, perturbation theory with a field and Allen–Feldman sums in our DFT code (102 atoms): 599 s on 16 vCPUs (AMD EPYC)."]}